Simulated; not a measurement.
{"formula": "NiW3(PO4)6", "space_group": "P1", "property": "effective masses", "method": {"name": "r²SCAN+U without spin–orbit coupling or phonons, as the bare bands' conductivity masses, averaged over each edge's carriers at 300 K", "program": "The DFT code and BoltzTraP2 26.3.1"}, "notes": ["A carrier's mass is the harmonic mean over directions.", "The distance to the next band is the least at one k-point, among the states within 0.1 eV of the edge.", "A density-of-states mass is that of one band with both spins which would hold as many carriers.", "Spin–orbit coupling on its heavy atoms can change the masses markedly.", "The moments are held in their order, which a real crystal may have lost at 300 K. Another order, even of nearly the same energy, can halve or double a heavy mass.", "Values are capped at 50 mₑ. A heavier mass is only rough, and the interpolation's noise can make it far too light.", "These masses can depend strongly on the U, and with the same U two codes differed by a quarter in one of our tests. Real carriers in such a crystal may hop as small polarons, which are left out.", "Coordinates of k are in the reciprocal axes of the conventional cell.", "The remaining notes are on the crystal's structure and ground state.", "The gap in r²SCAN+U may be too narrow, but a U on Mo or W can also open a gap in a crystal that is really a metal.", "The magnetic orders were compared without spin–orbit coupling, which is strong on W, and can change which is lowest.", "r²SCAN+U can choose the wrong magnetic order, or give one to a crystal that really has none.", "With a U, an order of the d orbitals can distort a crystal far more than it really does."], "caution": "Some of these results are doubtful; see the notes after them.", "structure": {"cell": {"a": 8.525, "b": 8.54, "c": 8.804, "alpha": 90.23, "beta": 118.53, "gamma": 119.93}, "sites": [["Ni", "1a", 0, 0, 0], ["W", "1a", 0.0025, 0.5053, 0.4963], ["W", "1a", 0.4221, 0.7126, 0.1411], ["W", "1a", 0.4276, 0.2123, 0.6481], ["P", "1a", 0.2086, 0.3844, 0.3141], ["P", "1a", 0.2123, 0.3237, 0.8211], ["P", "1a", 0.4906, 0.1113, 0.311], ["P", "1a", 0.4957, 0.8892, 0.8198], ["P", "1a", 0.9284, 0.8236, 0.3158], ["P", "1a", 0.9356, 0.6071, 0.8288], ["O", "1a", 0.0416, 0.2105, 0.1546], ["O", "1a", 0.0464, 0.1642, 0.8378], ["O", "1a", 0.0938, 0.4595, 0.3538], ["O", "1a", 0.1016, 0.5891, 0.9924], ["O", "1a", 0.1198, 0.3749, 0.6494], ["O", "1a", 0.1376, 0.989, 0.5017], ["O", "1a", 0.2818, 0.7511, 0.6348], ["O", "1a", 0.326, 0.1236, 0.1552], ["O", "1a", 0.3353, 0.3474, 0.4927], ["O", "1a", 0.3651, 0.281, 0.8062], ["O", "1a", 0.3735, 0.5112, 0.9881], ["O", "1a", 0.3869, 0.5544, 0.3025], ["O", "1a", 0.4496, 0.8606, 0.9699], ["O", "1a", 0.4559, 0.9115, 0.2783], ["O", "1a", 0.492, 0.1414, 0.488], ["O", "1a", 0.5277, 0.0861, 0.8005], ["O", "1a", 0.6751, 0.8813, 0.8463], ["O", "1a", 0.7102, 0.4386, 0.7875], ["O", "1a", 0.7192, 0.2543, 0.3582], ["O", "1a", 0.7412, 0.8335, 0.2858], ["O", "1a", 0.8787, 0.6311, 0.3488], ["O", "1a", 0.9277, 0.5435, 0.6581], ["O", "1a", 0.9626, 0.7913, 0.8459], ["O", "1a", 0.969, 0.8418, 0.1692]], "relaxed_in": "r²SCAN+U (U = 2.4 eV on Ni and 3 eV on W)", "starting_structure": "a calculated one from the Materials Project"}, "values": {"electron_mass_mₑ": 5.0, "electron_masses_by_direction_mₑ": {"at 3° from c": 3.1, "at 4° from b": 4.6, "at 2° from the normal to the bc plane": 18}, "electron_density_of_states_mass_mₑ": 4.5, "effective_density_of_conduction_states_at_300_K_per_cm3": 2.4e+20, "conduction_bottom_at": "zone-boundary point k = (0.5, 0, 0)", "distance_to_the_next_conduction_band_of_its_spin_eV": 0.01, "distance_to_the_conduction_bottom_of_the_other_spin_eV": 0.11, "hole_mass_mₑ": 33, "hole_masses_by_direction_mₑ": {"at 14° from the normal to the bc plane": 21, "at 7° from [1−1−1]": 35, "at 7° from [01−1]": "over 50"}, "hole_density_of_states_mass_mₑ": 7.4, "effective_density_of_valence_states_at_300_K_per_cm3": 5e+20, "valence_top_at": "zone-boundary point k = (0.5, −0.5, 0)", "distance_to_the_next_valence_band_of_its_spin_eV": 0.27, "distance_to_the_valence_top_of_the_other_spin_eV": 1.12}, "ground_state": {"method": "r²SCAN+U", "program": "dft", "energy_above_hull_meV_per_atom": 20, "magnetic_order": "ferrimagnetic", "kind_of_order_is_decided_in_this_method": false}, "notes_on_the_results": {"notes": ["Holes, whose edge lies at the zone-boundary point k = (0.5, −0.5, 0): 20.6 mₑ at 14° from the normal to the bc plane, 35.1 at 7° from [1−1−1] and 77 at 7° from [01−1], with a harmonic mean of 33.3. Their density-of-states mass, that of one band with both spins which would hold as many carriers as all their valleys do, is 7.39 mₑ. At the edge's own wavevector, the next band of its spin lies 0.33 eV lower. Among the states within 0.1 eV of the edge, that vertical distance falls to about 0.27 eV. The other spin's edge lies about 1.12 eV lower.", "HSE06 puts the conduction bottom at Γ, so the electrons' masses may differ from these.", "The remaining notes are on the crystal's structure and ground state.", "The crystal's relaxation began in space group R3 with 34 atoms in the primitive cell, and didn't keep that symmetry."], "on_the_method": {"known_error": "We have no test on magnets or on bands as narrow as its electrons' and holes', whose masses depend strongly on the functional and the U, and whose real carriers often hop as small polarons."}}, "run_times": {"this_property": ["r²SCAN+U single point with band energies, 5 runs (34 atoms, 108 k-points, spin-polarised): from 1.9 min (bands at 47 k-points) to 5.5 min (bands at 308 k-points) on 16 vCPUs (AMD EPYC), summing to 20 min.", "BoltzTraP2, band interpolation and Boltzmann transport (34 atoms, 10 bands, 378 irreducible k-points): 6 s on 4 vCPUs (Intel Xeon).", "Together these used 5.3 vCPU-hours."]}}